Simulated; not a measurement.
{"formula": "C8H12O2", "space_group": "P2_1", "property": "relaxed structure and formation energy", "method": {"name": "r²SCAN+rVV10", "program": "dft", "known_error": "On molecular and organic crystals with hydrogen in our tests, none with a Hubbard U, it put 14 formation energies 0.1 eV per atom below their measured enthalpies, and made volumes 5% too small, on average. Its competing phases and elements may have used any of our builds. Put on one zero, their energies agreed within 0.13 meV per atom in nine of ten, but about one magnetic run in fifty ended in another state."}, "notes": ["The hull is built from a list of measured and predicted phases of these elements, in the same method. Most of those were relaxed by a learned potential and then loosely by DFT, which in a few left the potential's cell as it was.", "The formation energy leaves out zero-point energy, which matters with so much hydrogen.", "The cohesive energy is relative to free atoms, and not to free molecules.", "An organic compound can lie far above the hull and still keep, since its bonds change only over high barriers.", "The groups are judged by their atoms' distances, and leave out bonds to metals.", "A label such as C1 counts that element's sites, in the structure's order.", "The formation energy is relative to graphite, H₂ molecules and O₂ molecules.", "In a crystal of molecules, the gap in r²SCAN+rVV10 was typically 35 to 45% narrower than by G₀W₀ in our tests."], "structure": {"cell": {"a": 7.528, "b": 6.239, "c": 7.671, "beta": 102.39}, "sites": [["C", "2a", 0.0179, 0, 0.2173], ["C", "2a", 0.0919, 0.0714, 0.7524], ["C", "2a", 0.0941, 0.6368, 0.355], ["C", "2a", 0.1407, 0.8627, 0.311], ["C", "2a", 0.1772, 0.4483, 0.8481], ["C", "2a", 0.2366, 0.2448, 0.7644], ["C", "2a", 0.321, 0.9472, 0.3834], ["C", "2a", 0.4181, 0.1646, 0.8715], ["H", "2a", 0.0646, 0.1604, 0.1936], ["H", "2a", 0.0766, 0.0304, 0.8875], ["H", "2a", 0.0945, 0.6287, 0.4984], ["H", "2a", 0.1359, 0.9255, 0.6947], ["H", "2a", 0.2036, 0.4329, 0.9947], ["H", "2a", 0.2509, 0.2838, 0.6285], ["H", "2a", 0.2603, 0.586, 0.8259], ["H", "2a", 0.3377, 0.4969, 0.3981], ["H", "2a", 0.349, 0.1082, 0.336], ["H", "2a", 0.4065, 0.1285, 1.0083], ["H", "2a", 0.4617, 0.0195, 0.8131], ["H", "2a", 0.5255, 0.284, 0.8791], ["O", "2a", 0.221, 0.4858, 0.3138], ["O", "2a", 0.4368, 0.8539, 0.4946]], "relaxed_in": "r²SCAN+rVV10", "before_relaxation": {"source": "a measured one from the Crystallography Open Database", "space_group": "P2_1", "cell": {"a": 7.773, "b": 6.401, "c": 8.075, "beta": 103.79}, "sites": [["C", "2a", 0.0237, 0, 0.2247], ["C", "2a", 0.086, 0.0835, 0.756], ["C", "2a", 0.0947, 0.6455, 0.3514], ["C", "2a", 0.1405, 0.866, 0.3149], ["C", "2a", 0.168, 0.4498, 0.8451], ["C", "2a", 0.2252, 0.2529, 0.7669], ["C", "2a", 0.3181, 0.9465, 0.3902], ["C", "2a", 0.4055, 0.1782, 0.8684], ["H", "2a", 0.0636, 0.1322, 0.2039], ["H", "2a", 0.0754, 0.0498, 0.8702], ["H", "2a", 0.0937, 0.6341, 0.4722], ["H", "2a", 0.1254, 0.9585, 0.7078], ["H", "2a", 0.19, 0.4318, 0.9677], ["H", "2a", 0.2346, 0.286, 0.6509], ["H", "2a", 0.2393, 0.5664, 0.8235], ["H", "2a", 0.312, 0.5241, 0.382], ["H", "2a", 0.3464, 0.0788, 0.357], ["H", "2a", 0.3994, 0.1475, 0.9833], ["H", "2a", 0.4387, 0.0544, 0.8165], ["H", "2a", 0.492, 0.2855, 0.8695], ["O", "2a", 0.2182, 0.4981, 0.3146], ["O", "2a", 0.4307, 0.8529, 0.4925]]}}, "values": {"formation_energy_eV_per_atom": -0.253, "energy_above_hull_meV_per_atom": 155, "cohesive_energy_eV_per_atom": 4.59, "band_gap_eV": 3.39, "gap_is_direct": false, "least_direct_gap_eV": 3.43, "density_g_per_cm3": 1.32, "volume_Å3_per_atom": 8.0, "magnetic_order": "none", "covalent_groups_of_non_metals_per_formula_unit": {"C8H12O2": 1}, "dimensions_of_bonding": 0, "is_polar": true, "nearest_neighbours_Å": {"H–O": 0.98, "C–H": 1.09, "C–O": 1.23, "C–C": 1.35}, "neighbours": {"C1": "1 H at 1.09 Å and 2 C at 1.35 and 1.48 Å (C–C–C 124°)", "C2 and C5": "2 H at 1.09 to 1.10 Å (104 to 107° apart) and 2 C at 1.48 to 1.53 Å (C–C–C 113 to 114°)", "C3": "1 H at 1.10 Å, 1 O at 1.42 Å and 2 C at 1.51 and 1.52 Å", "C4": "3 C (1 at 1.35, 1 at 1.45 and 1 at 1.51 Å)", "C6": "1 H at 1.10 Å and 3 C (2 at 1.52 and 1 at 1.53 Å)", "C7": "1 H at 1.10 Å, 1 O at 1.23 Å and 1 C at 1.45 Å (O–C–C 124°)", "C8": "3 H (2 at 1.09 and 1 at 1.10 Å) and 1 C at 1.52 Å", "H1, H2, H3, H4, H5, H6, H7, H9, H10, H11 and H12": "1 C at 1.09 to 1.10 Å", "H8": "1 O at 0.98 Å, facing 1 O at 1.94 Å (O–H···O 146°)", "O1": "1 H at 0.98 Å and 1 C at 1.42 Å", "O2": "1 C at 1.23 Å"}, "lowest_mixture_of_other_formulas": [{"formula": "CH4", "space_group": "I-43m", "share_of_atoms": 0.455, "formation_energy_eV_per_atom": -0.258, "structure_is_from": "the Materials Project"}, {"formula": "H2O", "space_group": "R-3", "share_of_atoms": 0.273, "formation_energy_eV_per_atom": -1.067, "structure_is_from": "the Materials Project"}, {"formula": "C", "share_of_atoms": 0.273}], "energy_above_that_mixture_meV_per_atom": 155}, "measured": ["Measured at 298 K: a = 7.773 Å, b = 6.401 Å, c = 8.075 Å and β = 103.79° (Hong et al., Organic letters, 2006; COD 1516752). The relaxed volume is 9.8% smaller. In the measured cell, the relaxed fractional coordinates put every atom but H within 0.11 Å of its measured place, and every H within 0.29 Å. A measured place of H is often rough, above all where it was found with X-rays, which hardly see H and put it too near the atom that it is bonded to.", "Measured: volume 8.87 Å³/atom (298 K, diffraction)."], "notes_on_the_results": {"notes": ["DFT reaches this structure both by itself and after a learned potential has taken the relaxation's first steps. No distortion of lower symmetry was looked for, except any that an order of spins or orbitals brings, so the crystal may be unstable against one.", "Its volume ends 10% smaller than in the measured structure from which it began. The calculation leaves out thermal and zero-point expansion.", "The strongest bonds, judged by their lengths, form separate C₈H₁₂O₂ groups, and the shortest contact between those is H–O at 1.94 Å. Between atoms other than H it is O–O at 2.80 Å.", "Another structure of this formula, a measured one (COD 2018007) in space group C2/c, made of separate C₄H₆O molecules, lies 66 meV per atom above the crystal.", "No moments survive from a start with parallel spins.", "The band gap is indirect, from a point near k = (0.5, 0.46, −0.04) to the zone-boundary point k = (0.5, 0, 0). The least direct gap lies at a point near k = (0.5, 0.42, 0). Here k is in the reciprocal axes of the conventional cell."]}, "run_times": {"relaxation_and_ground_state": ["The learned potential PET-MAD, first guess at the structure, which DFT may not use (44 atoms): 28 s on 4 vCPUs (AMD EPYC).", "r²SCAN+rVV10 single point, 2 runs (44 atoms, 24 k-points, spin-polarised): 10 to 13 s each on 16 vCPUs (Intel Xeon).", "r²SCAN+rVV10 relaxation, 4 runs (44 atoms): from 24 s (18 k-points, 12 steps) to 34 s (120 k-points, 2 steps) on 16 vCPUs (Intel Xeon), summing to 2.0 min.", "r²SCAN+rVV10 single point with band energies, 3 runs (44 atoms, 24 k-points): from 17 s (bands at 63 k-points) to 26 s (bands at 49 k-points) on 16 vCPUs (Intel Xeon), summing to 67 s.", "Together these used 58 vCPU-minutes."]}}